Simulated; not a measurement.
{"formula": "SrYPuO6", "space_group": "P-31c", "property": "magnetic ground state among collinear orders", "method": {"name": "r²SCAN+U (U = 1 eV on Pu)", "program": "dft", "known_error": "Our tests don't give its error for the magnetic order of a compound of Np or Pu, and it can choose the wrong order, or give one to a crystal that really has none."}, "notes": ["The moments are spins alone, and a site's is that within a sphere whose radius is about 0.4 of its atom's shortest bond.", "The values with spin–orbit coupling rest on a further run, with no atom moved and the spins started along c. All the others leave it out. A small change in an actinide's spin doesn't show that the coupling matters little.", "The moments on plutonium are the spins alone, without the orbital moment, which opposes the spin and is usually as large or larger. The real moments on plutonium, and their order, may be quite different, or they may vanish.", "With spin–orbit coupling a gap in r²SCAN+U is usually too narrow, so it needn't be nearer the real one than the gap without."], "caution": "Some of these results are doubtful; see the notes after them.", "structure": {"cell": {"a": 5.771, "c": 10.028}, "sites": [["Sr", "2b", 0, 0, 0], ["Y", "2c", "1/3", "2/3", 0.25], ["Pu", "2d", "2/3", "1/3", 0.25], ["O", "12i", 0.0335, 0.3832, 0.6423]], "relaxed_in": "r²SCAN+U (U = 1 eV on Pu)", "starting_structure": "a calculated one from the Alexandria database"}, "values": {"magnetic_order": "ferromagnetic", "kind_of_order_is_decided_in_this_method": false, "net_moment_μB_per_formula_unit": 1.0, "magnetisation_T": 0.081, "site_moments_μB": {"Pu": 1.24, "O": -0.08}, "with_spin_orbit": {"sizes_of_spin_moments_μB": {"Pu": 1.12}, "net_spin_moment_μB_per_formula_unit": 0.96}, "without_it_on_the_same_k_points": {"sizes_of_spin_moments_μB": {"Pu": 1.24}, "net_spin_moment_μB_per_formula_unit": 1.0}, "list_of_orders": [{"order": "parallel spins", "energy_meV_per_magnetic_atom": 0}, {"order": "spins opposed in none of the Pu–Pu pairs at 5.77 Å and half at 6.02 Å", "energy_meV_per_magnetic_atom": 0.1}, {"order": "spins opposed in none of the Pu–Pu pairs at 5.77 Å and all at 6.02 Å", "energy_meV_per_magnetic_atom": 0.2}, {"order": "spins opposed in 2/3 of the Pu–Pu pairs at 5.77 Å and 1/3 at 6.02 Å", "energy_meV_per_magnetic_atom": 0.3}]}, "ground_state": {"method": "r²SCAN+U", "program": "dft", "energy_above_hull_meV_per_atom": 89}, "notes_on_the_results": {"notes": ["By their coarse meshes of k-points, the list's energies can be several meV off.", "The lowest orders that were compared lie within 1 meV per magnetic atom of each other, so in this method the crystal would order only below about 10 K, if at all, unless other pairs of spins couple more strongly.", "The magnetic order is undecided, since the lowest states are too close to rank with confidence. One of them has opposed spins and no net moment, and the values are for another.", "This is the lowest state found from seven collinear starts. The list's distances and energies, per Pu, are from rougher runs with fewer k-points, on the structure relaxed from parallel spins. The gap depends on the order: in r²SCAN+U and on the same k-points, another state, with opposed spins and no net moment, has a gap that is 0.08 eV wider. The list leaves out further states, from +0.4 up.", "The electrons with a U may settle in several states, and this is the lowest that a search found in this cell."]}}